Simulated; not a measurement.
{"formula": "LiIn", "space_group": "Fd-3m", "property": "relaxed structure and ground state", "method": {"name": "rev-vdW-DF2", "program": "VASP 6.6.1", "in_general": "The crystal is relaxed with density functional theory in VASP, a plane-wave PAW code, using rev-vdW-DF2, a nonlocal van der Waals functional, with spin. DFT starts from a learned potential's guess (PET-MAD or PET-OMat) where that lies near the starting structure, and from the starting structure too where the guess goes far. A few collinear magnetic orders are tried wherever a moment survives, and the relaxation keeps the starting symmetry unless such an order lowers it. All this is at 0 K, for perfectly ordered crystals, without zero-point energy, spin–orbit coupling or a Hubbard U. VASP gives the energies, forces and stresses, and our own optimiser moves the atoms and the cell, with the stress corrected for the finite cutoff."}, "structure": {"origin_choice": 2, "cell": {"a": 6.847}, "sites": [["Li", "8a", 0.125, 0.125, 0.125], ["In", "8b", 0.375, 0.375, 0.375]], "relaxed_in": "rev-vdW-DF2", "starting_structure": "a measured one from the Crystallography Open Database", "before_relaxation": {"space_group": "Fd-3m", "origin_choice": 2, "cell": {"a": 6.786}, "sites": [["Li", "8a", 0.125, 0.125, 0.125], ["In", "8b", 0.375, 0.375, 0.375]]}}, "values": {"volume_Å3_per_atom": 20.06, "density_g_per_cm3": 5.04, "formation_energy_eV_per_atom": -0.277, "band_gap_eV": 0.0, "magnetic_order": "none"}, "measured": ["Measured at an unlisted temperature: a = 6.786 Å (Zeitschrift für Physikalische Chemie, Abteilung B: Chemie der Elementarprozesse, Aufbau der Materie 20, 245, 1933; COD 1539527). Cells that old were often given in kX units, and so may be 0.2% too short. The relaxed volume is 2.7% larger."], "notes_on_the_results": {"notes": ["Relaxed LiIn: space group Fd-3m, 4 atoms in the primitive cell, 20.06 Å³ per atom, 5.04 g/cm³", "Neighbours: Li has 4 Li at 2.96 Å and 10 In (4 at 2.96 and 6 at 3.42 Å). In has 4 In at 2.96 Å and 10 Li (4 at 2.96 and 6 at 3.42 Å).", "Formation energy: −0.277 eV per atom, from bcc Li (space group Im-3m) and tetragonal In (space group I4/mmm).", "Magnetism: no moments survive from a start with parallel spins.", "Band gap (rev-vdW-DF2): none, so it is a metal. Its electrons could fill whole bands, but these overlap the next by at least 0.79 eV. The density of states at the Fermi level, averaged over about 0.1 eV, is 0.20 per eV per atom."]}, "run_times": {"this_calculation": ["VASP, rev-vdW-DF2 single point (4 atoms, 4×4×4 k-mesh, spin-polarised, light settings): 19 s on 16 vCPUs (Intel Xeon).", "The learned potential PET-OMat, finite-difference Hessian to precondition DFT's relaxation, 2 runs (4 atoms): 8 to 9 s each on 4 vCPUs (AMD EPYC).", "VASP, rev-vdW-DF2 relaxation, 2 runs (4 atoms, 3 steps): 44 s (6×6×6 k-mesh) and 65 s (11×11×11 k-mesh) on 16 vCPUs (AMD EPYC).", "VASP, rev-vdW-DF2 single point with band energies (4 atoms, 8×8×8 k-mesh, bands at 68 k-points): 37 s on 16 vCPUs (AMD EPYC).", "Together these used 45 vCPU-minutes."]}}